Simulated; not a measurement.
{"formula": "GdO2", "space_group": "C2/m", "property": "infrared spectrum", "method": {"name": "r²SCAN, from the harmonic vibrations at Γ and the Born charges, with those charges from Berry phases, and with the electronic permittivity in HSE06", "program": "dft", "known_error": "In our tests of r²SCAN on 200 measured infrared and Raman lines of 41 crystals, half of the frequencies were within 1.6% and nine in ten within 7%, soft ones worst, but no intensity was compared with a measurement; none of those tests was on a magnet."}, "notes": ["In our tests HSE06's electronic permittivity was 5% below the measured one in MnO, and 7 to 25% below PBEsol+U's in four oxides.", "By symmetry, the optical modes are 6Ag + 3Bg, seen in Raman spectra alone; and 2Au + 4Bu, seen in infrared spectra alone.", "The lines are at their harmonic, transverse frequencies. Stability away from Γ wasn't calculated. Intensities are areas, averaged over directions and for a mole of the formula as it's written. A relative one has the largest as 100, and is null where symmetry forbids the line. Brackets give the direction of the field that is absorbed. Only the main shares of the kinetic energy are given. A line with no motion named may still stretch bonds.", "The remaining notes are on the crystal's structure and ground state.", "The gap in r²SCAN is typically 20 to 30% too narrow, by our tests.", "r²SCAN can choose the wrong magnetic order, or give one to a crystal that really has none."], "values": {"infrared_active_lines": 6, "strongest_line_cm-1": 263, "its_intensity_km_per_mol": 512, "total_intensity_km_per_mol": 1810, "highest_polar_longitudinal_frequency_cm-1": 573, "lines": [{"frequency_cm-1": 99, "symmetry": "Ag", "relative_intensity": null, "raman_active": true, "kinetic_energy": "Gd 98%"}, {"frequency_cm-1": 103, "symmetry": "Bg", "relative_intensity": null, "raman_active": true, "kinetic_energy": "Gd 95%"}, {"frequency_cm-1": 197, "symmetry": "Ag", "relative_intensity": null, "raman_active": true, "kinetic_energy": "Gd 98%"}, {"frequency_cm-1": 212, "symmetry": "Bu (⊥ b)", "relative_intensity": 52, "raman_active": false, "kinetic_energy": "O 87%", "motion": "shifts O₂ groups"}, {"frequency_cm-1": 242, "symmetry": "Au (∥ b)", "relative_intensity": 57, "raman_active": false, "kinetic_energy": "O 87%", "motion": "shifts O₂ groups"}, {"frequency_cm-1": 263, "symmetry": "Bu (⊥ b)", "relative_intensity": 100, "raman_active": false, "kinetic_energy": "O 84%, Gd 16%", "motion": "shifts O₂ groups"}, {"frequency_cm-1": 313, "symmetry": "Ag", "relative_intensity": null, "raman_active": true, "kinetic_energy": "O 100%", "motion": "turns O₂ groups"}, {"frequency_cm-1": 342, "symmetry": "Bg", "relative_intensity": null, "raman_active": true, "kinetic_energy": "O 96%", "motion": "turns O₂ groups"}, {"frequency_cm-1": 393, "symmetry": "Au (∥ b)", "relative_intensity": 64, "raman_active": false, "kinetic_energy": "O 96%", "motion": "stretches Gd–O"}, {"frequency_cm-1": 397, "symmetry": "Bu (⊥ b)", "relative_intensity": 67, "raman_active": false, "kinetic_energy": "O 96%", "motion": "stretches Gd–O"}, {"frequency_cm-1": 429, "symmetry": "Ag", "relative_intensity": null, "raman_active": true, "kinetic_energy": "O 98%"}, {"frequency_cm-1": 441, "symmetry": "Bg", "relative_intensity": null, "raman_active": true, "kinetic_energy": "O 99%", "motion": "stretches Gd–O"}, {"frequency_cm-1": 445, "symmetry": "Ag", "relative_intensity": null, "raman_active": true, "kinetic_energy": "O 98%"}, {"frequency_cm-1": 447, "symmetry": "Bu (⊥ b)", "relative_intensity": 13, "raman_active": false, "kinetic_energy": "O 99%"}, {"frequency_cm-1": 865, "symmetry": "Ag", "relative_intensity": null, "raman_active": true, "kinetic_energy": "O 100%", "motion": "stretches O–O"}]}, "structure": {"cell": {"a": 6.587, "b": 3.901, "c": 6.342, "beta": 97.87}, "sites": [["Gd", "4i", 0.1968, 0, 0.2301], ["O", "4i", 0.1508, 0, 0.8576], ["O", "4i", 0.4182, 0, 0.5698]], "relaxed_in": "r²SCAN", "starting_structure": "a guess, made by putting other elements into another crystal's structure, and relaxing or resizing it with learned potentials"}, "ground_state": {"method": "r²SCAN", "program": "dft", "energy_above_hull_meV_per_atom": 0, "magnetic_order": "antiferromagnetic"}, "notes_on_the_results": {"notes": ["The Born charges, as means over directions and each element's atoms, are 3.91 for Gd and −1.95 for O."]}, "run_times": {"this_property": ["r²SCAN finite-difference Γ-point phonons with their ground state (6 atoms, 108 k-points, spin-polarised): 1.9 min on 16 vCPUs (AMD EPYC).", "r²SCAN single point with Berry-phase polarisation, 13 runs (6 atoms, 144 k-points, spin-polarised): 30 to 56 s each on 4 vCPUs (AMD EPYC), summing to 9.3 min.", "HSE06 single point (6 atoms, 36 k-points, spin-polarised): 30 s on 16 vCPUs (AMD EPYC).", "HSE06 DFPT permittivity and Born charges with their ground state, 2 runs (6 atoms, spin-polarised): 3.1 min (36 k-points) and 6.8 min (147 k-points) on 16 vCPUs (AMD EPYC).", "Together these used 3.9 vCPU-hours."]}}